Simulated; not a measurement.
{"formula": "Pu(SeO3)2", "space_group": "P2_1/c", "property": "magnetic ground state among collinear orders", "method": {"name": "r²SCAN+U (U = 1 eV on Pu)", "program": "dft", "known_error": "Our tests don't give its error for the magnetic order of a compound of Np or Pu, and it can choose the wrong order, or give one to a crystal that really has none."}, "notes": ["The moments are spins alone, and a site's is that within a sphere whose radius is about 0.4 of its atom's shortest bond.", "The values with spin–orbit coupling rest on a further run, with no atom moved and the spins started along c. All the others leave it out. A small change in an actinide's spin doesn't show that the coupling matters little.", "The moments on plutonium are the spins alone, without the orbital moment, which opposes the spin and is usually as large or larger. The real moments on plutonium, and their order, may be quite different, or they may vanish."], "caution": "Some of these results are doubtful; see the notes after them.", "structure": {"cell": {"a": 7.03, "b": 10.748, "c": 8.551, "beta": 125.18}, "sites": [["Pu", "4e", 0.2453, 0.0969, 0.489], ["Se", "4e", 0.1967, 0.7136, 0.9289], ["Se", "4e", 0.2874, 0.0726, 0.0668], ["O", "4e", 0.0125, 0.5999, 0.9186], ["O", "4e", 0.051, 0.7441, 0.1984], ["O", "4e", 0.1648, 0.098, 0.1874], ["O", "4e", 0.3783, 0.5995, 0.9436], ["O", "4e", 0.4157, 0.2143, 0.0999], ["O", "4e", 0.4712, 0.0157, 0.7833]], "relaxed_in": "r²SCAN+U (U = 1 eV on Pu)", "starting_structure": "a calculated one from the Materials Project"}, "values": {"magnetic_order": "ferromagnetic", "kind_of_order_is_decided_in_this_method": false, "net_moment_μB_per_formula_unit": 4.0, "magnetisation_T": 0.35, "site_moments_μB": {"Pu": 3.58}, "with_spin_orbit": {"sizes_of_spin_moments_μB": {"Pu": 3.41}, "net_spin_moment_μB_per_formula_unit": 3.85}, "without_it_on_the_same_k_points": {"sizes_of_spin_moments_μB": {"Pu": 3.58}, "net_spin_moment_μB_per_formula_unit": 4.0}, "list_of_orders": [{"order": "parallel spins", "energy_meV_per_magnetic_atom": 0}, {"order": "spins opposed in all of the Pu–Pu pairs at 4.05 Å, all at 4.13 Å and none at 5.39 Å", "energy_meV_per_magnetic_atom": 0.2}, {"order": "spins opposed in all of the Pu–Pu pairs at 4.05 Å, all at 4.13 Å and all at 5.39 Å", "energy_meV_per_magnetic_atom": 0.3}, {"order": "spins opposed in none of the Pu–Pu pairs at 4.05 Å, all at 4.13 Å and none at 5.39 Å", "energy_meV_per_magnetic_atom": 0.4}]}, "ground_state": {"method": "r²SCAN+U", "program": "dft", "energy_above_hull_meV_per_atom": 0}, "notes_on_the_results": {"notes": ["By their coarse meshes of k-points, the list's energies can be several meV off.", "The lowest orders that were compared lie within 1 meV per magnetic atom of each other, so in this method the crystal would order only below about 10 K, if at all, unless other pairs of spins couple more strongly.", "The magnetic order is undecided, since the lowest states are too close to rank with confidence. One of them has opposed spins and no net moment, and the values are for another.", "This is the lowest state found from 13 collinear starts. The list's distances and energies, per Pu, are from rougher runs with fewer k-points, on the structure relaxed from parallel spins. With the full k-points, and relaxed only where that promised a gain, the best other state lies 0.2 meV per Pu higher. The gap depends on the order: in r²SCAN+U and on the same k-points, another state, with opposed spins and no net moment, has a gap that is 0.17 eV wider. The list leaves out further states, from +0.4 up.", "The electrons with a U may settle in several states, and this is the lowest that a search found in this cell."]}}